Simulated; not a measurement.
{"film": "organosilicate glass (SiCOH) with CH₂ as a quarter of its bridges", "guest": "Au", "method": "Plane-wave PAW DFT in our DFT code, at Γ, in fixed periodic cells with one added atom of the guest. Many starts were proposed by a learned potential, and r²SCAN found every structure here, with a cutoff of 330 eV, coarse grids and a held total spin. Energies are single points at those structures, with a free spin and the program's search for lower electronic states, in r²SCAN, r²SCAN+rVV10 and PBEsol at 570 eV, and in HSE06 and DD-PBE0 at 510 eV. (The cutoffs are smooth, and the program's warnings quote their upper ends, 10% higher.) Another method may prefer another site, spin or path than r²SCAN's. DD-PBE0 is PBE0 with 1/ε∞ of exact exchange, here 0.44. A full shell with a wide gap was tested for a magnetic state only in r²SCAN. There is no spin–orbit coupling, and no thermal or zero-point term. A cell's highest filled and lowest empty Kohn–Sham levels are given where they lie at the guest, shifted for its images, which can put them outside the gap.", "cells": "The film is modelled by 5 periodic cells, with no surface, which were chosen from 12 for a low energy and a wide gap. Each was built from chosen groups, with no dangling bond, by Wooten, Winer and Weaire's bond switching on our own rough springs, at a chosen 1.75 g/cm³, so its chemistry is assumed, and a deposited film has more defects. The learned potential PET-MAD-S 1.6 then relaxed each, with or without a brief anneal, and kept whichever of 50 or more local disturbances lowered it, and r²SCAN+rVV10 relaxed it to zero stress. This record uses 3 of them.", "check_against_measurements": "We found no measured energy of solution or charge level to check these against. Ten ions' bonds in silica, two silicate glasses and As₂Se₃ were a mean of 3.7% from those in X-ray absorption, and mostly too long, which missed our mark of 3%. The measured ions have compensating charges nearby, which these lack, and six are in a glass of another composition.", "known_errors": "Cells scatter by a median 0.14 eV, and in 10 trials another seed's first search moved the stablest energy by a mean of 0.15 eV (each about 6% of a typical one), and at worst by 0.65 eV. In cells four times as large, 9 energies at charge +1 moved by a mean of 0.02 eV (about 1%), 16 at +2 by 0.10 eV (2%), and 10 at higher charges by 0.25 eV (5%), and at worst by 0.53 eV. About a tenth of charged sites have a potential that is centred away from the guest, and can be further off. VASP's r²SCAN, at the same structures, differed from 21 energies of solution by a mean of 0.04 eV (1.5%). A search twice as hard found a site over 0.1 eV lower for 16 of 81 charges, and ended that much higher for 3. Real films have rarer and deeper sites, and other defects, than a few small cells do, and their density may differ.", "film_alone": {"atoms_in_a_cell": {"Si": 32, "C": 16, "O": 48, "H": 32}, "density_g_per_cm3": 1.85, "r²SCAN_permittivity_at_Γ_as_a_median_of_three_cells": {"static": 3.51, "optical": 2.25}, "gap_at_Γ_eV": {"r²SCAN": 5.6, "r²SCAN+rVV10": 5.43, "PBEsol": 5.04, "HSE06": 6.34, "DD-PBE0": 8.67}}, "definitions": "An energy of solution is that of moving one atom from its own crystal (fcc Au, relaxed in each semilocal method on a dense mesh), or from the vacuum, to the lowest site found in a cell. Any electrons go to or from the middle of that method's gap. A real contact sets another Fermi level, and each eV higher adds the charge × 1 eV, so a negative energy needn't mean that the metal dissolves. A charge is the whole cell's, and needn't be the guest's oxidation state. Its images are corrected by Kumagai and Oba's scheme. Charges from −1 to +3 were tried. A learned potential relaxed over 100 starts in a cell, in its voids and its bonds, and at each charge r²SCAN relaxed the lowest few and some others. The guest replaces no atom, so a slow reaction with the film could end lower. A charge has values only if r²SCAN leaves no loose electron, hole or spin in the film in at least half of the cells, though the film's own bonds may take up or give a pair of electrons. A level under 0 or over the gap lies in a band. Two of the film's atoms count as bonded up to 0.33 Å over their covalent radii's sum, unless both are Si, Ge, B or P and they share two or more N, O or C neighbours. A bond is listed as broken or made only if their distance also changes by over 0.5 Å, and a metal's contacts with metals, Si or Ge aren't listed.", "stablest_charge_at_mid-gap": {"r²SCAN": "−1", "r²SCAN+rVV10": "−1", "PBEsol": "−1", "HSE06": "−1", "DD-PBE0": "0"}, "its_mean_energy_of_solution_eV": {"from_its_crystal": {"r²SCAN": 2.47, "r²SCAN+rVV10": 2.59, "PBEsol": 2.64}, "from_the_free_atom": {"r²SCAN": -0.96, "r²SCAN+rVV10": -1.23, "PBEsol": -1.1, "HSE06": -0.1, "DD-PBE0": 0.16}}, "references'_moments_μB": {"the_free_atom": 1.0}, "mean_charge_levels_over_the_valence_edge_eV": {"r²SCAN": {"+3/+1": -0.45, "+1/0": 2.29, "0/−1": 2.32}, "r²SCAN+rVV10": {"+3/+1": -0.46, "+1/−1": 2.31}, "PBEsol": {"+3/+1": -0.49, "+1/−1": 2.08}, "HSE06": {"+3/+1": 0.2, "+1/0": 2.85, "0/−1": 3.02}, "DD-PBE0": {"+3/+1": 1.47, "+1/0": 4.26, "0/−1": 4.45}}, "methods_agree_on": {"the_stablest_charge": false, "the_sign_from_its_crystal": true, "the_sign_from_the_free_atom": false}, "by_charge": {"−1": {"mean_from_its_crystal_eV": {"r²SCAN": 2.47, "r²SCAN+rVV10": 2.59, "PBEsol": 2.64}, "mean_from_the_free_atom_eV": {"r²SCAN": -0.96, "r²SCAN+rVV10": -1.23, "PBEsol": -1.1, "HSE06": -0.1, "DD-PBE0": 0.27}, "r²SCAN_lowest_sites": {"cell 1": {"from_its_crystal_eV": 2.41, "charge_correction_in_that_eV": 0.48, "film's_bonds_changed": {"broken": {"C–H": 1}}, "neighbours_Å": "H 1.61, C 2.18", "guest's_Bader_charge_e": -0.1, "cell's_moment_μB": 0, "highest_filled_level": {"over_the_film's_valence_edge_eV": 2.34, "share_on_the_guest": 0.43}, "atoms_within_3.6_Å_of_the_guest_xyz": "H 1.27 -0.85 -0.49; C -1.72 1.14 0.70; H -2.25 0.54 1.45; H 1.23 1.67 1.84; H -1.64 -2.21 0.49; H 0.78 -1.53 2.32; Si -2.68 1.30 -0.80; Si -1.02 2.61 1.51; O -1.76 1.90 -2.02; C 0.57 2.30 2.44; O -3.33 -0.11 -1.34"}, "cell 2": {"from_its_crystal_eV": 2.56, "charge_correction_in_that_eV": 0.51, "film's_bonds_changed": {"broken": {"C–H": 1}}, "neighbours_Å": "H 1.60, C 2.16", "guest's_Bader_charge_e": -0.11, "cell's_moment_μB": 0, "highest_filled_level": {"over_the_film's_valence_edge_eV": 2.55, "share_on_the_guest": 0.36}, "atoms_within_3.6_Å_of_the_guest_xyz": "H -0.99 -0.93 -0.85; C 1.41 1.17 1.14; H 2.24 0.49 1.36; H -1.42 0.20 2.74; Si 0.53 1.63 2.67; Si 2.01 2.57 0.15; H -0.03 -0.71 3.20; H -1.98 -2.55 0.82; O -1.55 3.04 -0.30; C -0.53 0.24 3.38; O 3.12 -0.23 -1.57; O 2.33 2.25 -1.44"}, "cell 3": {"from_its_crystal_eV": 2.43, "charge_correction_in_that_eV": 0.49, "film's_bonds_changed": {"broken": {"C–H": 1}}, "neighbours_Å": "H 1.60, C 2.12", "guest's_Bader_charge_e": -0.09, "cell's_moment_μB": 0, "highest_filled_level": {"over_the_film's_valence_edge_eV": 2.29, "share_on_the_guest": 0.39}, "atoms_within_3.6_Å_of_the_guest_xyz": "H 0.06 0.53 1.51; C -0.14 -0.64 -2.01; H -1.60 2.05 -0.23; H -1.04 -0.14 -2.41; H 1.01 -1.47 2.12; H -1.54 -1.56 2.15; Si 1.23 -0.06 -3.04; Si -0.50 -2.42 -2.22; H -1.37 1.89 2.69; O 2.71 -0.12 -2.31"}}}, "0": {"mean_from_its_crystal_eV": {"r²SCAN": 2.94, "r²SCAN+rVV10": 3.01, "PBEsol": 3.21}, "mean_from_the_free_atom_eV": {"r²SCAN": -0.49, "r²SCAN+rVV10": -0.81, "PBEsol": -0.52, "HSE06": 0.05, "DD-PBE0": 0.16}, "r²SCAN_lowest_sites": {"cell 1": {"from_its_crystal_eV": 2.96, "film's_bonds_changed": "none", "neighbours_Å": "none (the nearest is H at 2.68)", "guest's_Bader_charge_e": -0.0, "cell's_moment_μB": 1.0, "guest's_Hirshfeld_moment_μB": 0.73, "highest_filled_level": {"over_the_film's_valence_edge_eV": 0.88, "share_on_the_guest": 0.65}, "lowest_empty_level": {"over_the_film's_valence_edge_eV": 1.94, "share_on_the_guest": 0.65}, "atoms_within_3.6_Å_of_the_guest_xyz": "H -0.63 -0.41 2.57; H 2.58 -0.31 0.94; O -0.19 -2.80 0.89; H -2.45 1.51 0.82; H -0.34 2.50 2.00; O -1.59 -2.49 -1.32; H 2.17 1.08 -2.23; H -3.13 -1.12 0.71; O 2.19 2.51 0.80; Si -1.68 -3.01 0.22; C -0.86 -1.33 3.14; H 1.34 -2.83 -1.60"}, "cell 2": {"from_its_crystal_eV": 2.86, "film's_bonds_changed": {"broken": {"Si–C": 1}}, "neighbours_Å": "C 2.12, Si 2.31", "guest's_Bader_charge_e": -0.43, "cell's_moment_μB": 1.0, "guest's_Hirshfeld_moment_μB": 0.38, "highest_filled_level": {"over_the_film's_valence_edge_eV": 2.19, "share_on_the_guest": 0.36}, "lowest_empty_level": {"over_the_film's_valence_edge_eV": 3.38, "share_on_the_guest": 0.35}, "atoms_within_3.6_Å_of_the_guest_xyz": "C 0.00 -1.27 -1.70; Si -1.62 1.63 0.18; H -0.24 -2.03 1.55; H -1.03 -1.59 -1.79; H 0.62 -2.12 -1.43; O 2.35 -1.98 0.89; O -1.29 2.77 -0.95; Si 0.51 -0.38 -3.19; H -3.30 0.09 -0.77; C -0.13 -3.11 1.42; C -1.58 2.52 1.78; C -3.34 1.00 -0.16; O 3.23 -0.63 -1.19; H -0.56 2.85 2.01; O -0.45 0.90 -3.39; O 1.15 3.39 -0.05"}, "cell 3": {"from_its_crystal_eV": 3.0, "film's_bonds_changed": "none", "neighbours_Å": "none (the nearest is H at 2.32)", "guest's_Bader_charge_e": -0.01, "cell's_moment_μB": 1.0, "guest's_Hirshfeld_moment_μB": 0.66, "highest_filled_level": {"over_the_film's_valence_edge_eV": 1.36, "share_on_the_guest": 0.54}, "lowest_empty_level": {"over_the_film's_valence_edge_eV": 2.34, "share_on_the_guest": 0.54}, "atoms_within_3.6_Å_of_the_guest_xyz": "H -0.54 -1.83 -1.32; H -2.29 0.80 -0.67; H 1.70 -0.21 2.07; O 1.63 2.18 0.53; H 0.35 0.74 2.67; H 0.10 2.03 -2.05; H -2.01 0.49 2.15; C 1.44 0.61 2.76; H 0.40 -2.68 1.68; C -0.79 -2.00 -2.39; H 1.76 1.51 -2.29; H -1.70 -1.42 -2.58; C 1.13 2.39 -2.16; C -3.19 1.40 -0.44"}}}, "+1": {"mean_from_its_crystal_eV": {"r²SCAN": 3.45, "r²SCAN+rVV10": 3.4, "PBEsol": 3.51}, "mean_from_the_free_atom_eV": {"r²SCAN": 0.02, "r²SCAN+rVV10": -0.42, "PBEsol": -0.22, "HSE06": 0.38, "DD-PBE0": 0.24}, "r²SCAN_lowest_sites": {"cell 1": {"from_its_crystal_eV": 3.39, "charge_correction_in_that_eV": 0.41, "film's_bonds_changed": "none", "neighbours_Å": "O 2.06, O 2.06", "guest's_Bader_charge_e": 0.54, "cell's_moment_μB": 0, "lowest_empty_level": {"over_the_film's_valence_edge_eV": 3.5, "share_on_the_guest": 0.45}, "atoms_within_3.6_Å_of_the_guest_xyz": "O -0.83 -1.82 0.49; O 0.80 1.90 0.01; O -0.04 1.40 2.44; H 1.93 -2.12 0.45; Si 0.51 2.60 1.52; Si -0.13 -3.09 -0.40; H -2.38 1.76 -1.04; Si -2.08 -1.72 1.62; O -1.58 -0.71 2.77; O -2.01 -0.78 -2.45; H -1.01 2.60 -1.71; O -0.41 -2.76 -1.95; Si 1.97 2.62 -1.01; C -1.95 2.11 -1.99; C 1.64 -3.10 0.07; Si -1.63 0.67 -3.10; O -0.08 0.48 -3.55"}, "cell 2": {"from_its_crystal_eV": 3.5, "charge_correction_in_that_eV": 0.41, "film's_bonds_changed": {"broken": {"Si–C": 1}}, "neighbours_Å": "C 2.02, H 2.27, Si 2.30", "guest's_Bader_charge_e": -0.07, "cell's_moment_μB": 0, "lowest_empty_level": {"over_the_film's_valence_edge_eV": 2.78, "share_on_the_guest": 0.27}, "atoms_within_3.6_Å_of_the_guest_xyz": "C -0.10 -1.11 -1.69; H -0.20 1.00 2.03; Si -1.73 1.52 -0.02; H 0.52 -1.98 -1.48; H -1.14 -1.45 -1.77; C -1.01 1.68 1.70; H -0.35 -2.03 1.75; O 2.14 -1.79 0.83; Si 0.40 -0.20 -3.19; H -0.56 2.68 1.72; O -1.41 2.86 -0.83; O 3.14 -0.52 -1.21; C -0.23 -3.08 1.48; H -3.40 -0.05 -0.80; O -0.60 1.06 -3.35; O 1.05 3.42 -0.03; C -3.44 0.94 -0.34"}, "cell 3": {"from_its_crystal_eV": 3.46, "charge_correction_in_that_eV": 0.4, "film's_bonds_changed": "none", "neighbours_Å": "O 2.06, O 2.07", "guest's_Bader_charge_e": 0.54, "cell's_moment_μB": 0, "lowest_empty_level": {"over_the_film's_valence_edge_eV": 3.41, "share_on_the_guest": 0.42}, "atoms_within_3.6_Å_of_the_guest_xyz": "O 0.37 0.55 -1.95; O -0.21 -0.54 1.99; H 2.84 0.76 -0.35; O 2.02 -1.71 1.37; O -2.09 1.41 -1.59; O -2.68 -0.62 1.27; Si -1.77 -0.18 2.51; Si -0.79 1.65 -2.52; C 2.95 -0.12 -0.98; Si 1.88 -0.01 -2.50; Si 1.23 -1.12 2.65; O -0.10 -2.97 -1.65; H 0.64 3.09 -1.34; Si 2.98 -1.71 0.03"}}}, "+2": {"mean_from_its_crystal_eV": {"r²SCAN": 6.79, "r²SCAN+rVV10": 6.68, "PBEsol": 6.7}, "mean_from_the_free_atom_eV": {"r²SCAN": 3.36, "r²SCAN+rVV10": 2.86, "PBEsol": 2.97, "HSE06": 3.6, "DD-PBE0": 3.45}, "r²SCAN_lowest_sites": {"cell 1": {"from_its_crystal_eV": 7.08, "charge_correction_in_that_eV": 1.52, "film's_bonds_changed": {"broken": {"Si–C": 1}, "made": {"Si–O": 1}}, "neighbours_Å": "C 1.96, O 2.13", "guest's_Bader_charge_e": 0.37, "cell's_moment_μB": 1.0, "guest's_Hirshfeld_moment_μB": 0.27, "lowest_empty_level": {"over_the_film's_valence_edge_eV": -0.8, "share_on_the_guest": 0.27}, "atoms_within_3.6_Å_of_the_guest_xyz": "C 1.14 0.14 -1.58; O -1.34 0.01 1.66; H 2.21 0.28 -1.39; H -0.34 -2.58 -0.35; H 0.82 0.72 -2.44; Si 0.84 -1.77 -2.29; O -3.05 0.12 -0.39; Si -2.91 -0.36 1.17; C 0.35 -3.06 -1.06; O 0.76 0.46 3.25; Si -0.82 0.11 3.31; H 1.26 -3.26 -0.49; Si -2.98 -0.06 -1.98"}, "cell 2": {"from_its_crystal_eV": 6.86, "charge_correction_in_that_eV": 1.02, "film's_bonds_changed": "none", "neighbours_Å": "O 2.08, O 2.08", "guest's_Bader_charge_e": 0.55, "cell's_moment_μB": 1.0, "atoms_within_3.6_Å_of_the_guest_xyz": "O -1.44 -0.71 -1.32; O 1.55 0.28 1.36; H 1.96 1.54 -1.23; H -1.97 -1.37 1.58; H 2.31 -1.30 -1.23; Si 2.46 -1.14 1.16; Si -1.96 -2.22 -0.72; O 1.40 -2.34 1.42; H -2.14 2.19 0.68; O -0.09 0.58 -3.20; Si 1.17 0.84 2.92; O -0.59 -3.12 -0.76; Si -1.37 -0.39 -2.98; O 0.20 2.08 2.62; C 3.16 -1.13 -0.54; C -2.57 -2.08 1.01"}, "cell 3": {"from_its_crystal_eV": 6.43, "charge_correction_in_that_eV": 1.48, "film's_bonds_changed": {"broken": {"Si–C": 1}, "made": {"Si–O": 1}}, "neighbours_Å": "C 1.96, O 2.10", "guest's_Bader_charge_e": 0.33, "cell's_moment_μB": 1.0, "guest's_Hirshfeld_moment_μB": 0.22, "highest_filled_level": {"over_the_film's_valence_edge_eV": -1.52, "share_on_the_guest": 0.26}, "lowest_empty_level": {"over_the_film's_valence_edge_eV": 0.32, "share_on_the_guest": 0.24}, "atoms_within_3.6_Å_of_the_guest_xyz": "C -1.21 -0.68 -1.38; O 1.03 0.49 1.76; H -1.22 -1.75 -1.52; Si 0.22 0.30 -2.63; H -2.13 -0.15 -1.63; H -1.04 2.27 1.68; O 1.09 -2.15 1.97; O 2.27 -1.60 -1.53; Si 1.73 -0.80 2.60; Si 1.34 2.13 2.18; O -0.66 1.61 -2.86; C 1.97 0.90 -2.58; H 1.99 1.90 -2.14; O 3.53 0.25 -0.27; C -0.26 3.01 1.87"}}}, "+3": {"mean_from_its_crystal_eV": {"r²SCAN": 9.95, "r²SCAN+rVV10": 9.75, "PBEsol": 9.54}, "mean_from_the_free_atom_eV": {"r²SCAN": 6.52, "r²SCAN+rVV10": 5.93, "PBEsol": 5.8, "HSE06": 6.32, "DD-PBE0": 5.98}, "r²SCAN_lowest_sites": {"cell 1": {"from_its_crystal_eV": 10.72, "charge_correction_in_that_eV": 3.5, "film's_bonds_changed": {"broken": {"Si–C": 2}, "made": {"C–O": 1}}, "neighbours_Å": "C 2.00, O 2.15, Si 2.37", "guest's_Bader_charge_e": 0.07, "cell's_moment_μB": 0, "lowest_empty_level": {"over_the_film's_valence_edge_eV": 0.95, "share_on_the_guest": 0.32}, "atoms_within_3.6_Å_of_the_guest_xyz": "C 0.51 1.92 -0.22; O 0.01 -1.95 0.91; Si -0.53 0.21 -2.30; H -0.21 2.53 0.32; O 1.79 1.95 0.51; H 0.70 2.33 -1.21; O -1.25 -1.19 -2.54; O 1.00 0.94 2.77; O 0.91 0.39 -2.95; Si -1.13 -2.02 2.17; O -2.47 -1.50 1.44; O 0.52 -2.82 -1.51; Si 0.83 -3.17 0.04; O -2.69 1.10 1.67; O -1.63 1.35 -2.70; O -0.63 -1.00 3.32"}, "cell 2": {"from_its_crystal_eV": 9.24, "charge_correction_in_that_eV": 2.27, "film's_bonds_changed": {"broken": {"Si–C": 2}, "made": {"Si–O": 1, "C–C": 1}}, "neighbours_Å": "O 2.09, O 2.09", "guest's_Bader_charge_e": 0.55, "cell's_moment_μB": 0, "atoms_within_3.6_Å_of_the_guest_xyz": "O -1.44 -0.70 -1.34; O 1.60 0.30 1.31; H 2.12 -0.71 -1.39; H -1.90 1.99 0.56; Si 2.65 -0.97 0.95; H -2.10 -1.47 1.60; Si -1.89 -2.23 -0.74; O -0.45 -3.01 -0.72; O 1.83 -2.32 1.29; O 0.05 0.52 -3.21; C 3.06 -0.75 -0.83; Si 1.28 0.81 2.89; Si -1.29 -0.38 -3.01; O 0.33 2.06 2.65; H 2.17 2.18 -1.43; C -2.60 -2.20 0.96"}, "cell 3": {"from_its_crystal_eV": 9.88, "charge_correction_in_that_eV": 3.49, "film's_bonds_changed": {"broken": {"Si–C": 1}, "made": {"Si–O": 1, "C–O": 1}}, "neighbours_Å": "C 2.02, O 2.12, Si 2.42", "guest's_Bader_charge_e": 0.1, "cell's_moment_μB": 0, "lowest_empty_level": {"over_the_film's_valence_edge_eV": 0.56, "share_on_the_guest": 0.31}, "atoms_within_3.6_Å_of_the_guest_xyz": "C -1.58 0.42 -1.18; O 1.03 0.22 1.84; Si 0.36 -0.05 -2.39; H -2.09 1.22 -0.66; H -2.23 -0.41 -1.43; O -1.02 0.98 -2.46; H -1.06 2.01 1.92; O 2.22 -1.83 -1.44; Si 1.35 1.87 2.30; O 1.07 -2.39 2.05; C 2.03 0.68 -2.55; Si 1.72 -1.07 2.70; C -0.26 2.75 2.06; H 2.09 1.69 -2.16; O 3.50 0.00 -0.16; O -0.01 -1.33 -3.25; H -0.23 3.39 1.17"}}}}, "doubts": ["Some of these results are doubtful; see the notes after them."], "notes_on_the_results": {"doubts": ["No lower charge than the stablest was tried.", "At charge +1, the cells' sites rank quite differently in DD-PBE0 than in r²SCAN, so the mean there is probably too high, and its levels unsure.", "At charge +2 in cell 2, in r²SCAN, r²SCAN+rVV10, PBEsol, HSE06 and DD-PBE0, a hole lies in the film, or in a new bond between its anions.", "At charge +2 in cell 2, the program questions the state or energy in HSE06 (gap_may_close).", "At charge +2, the cells' sites rank quite differently in DD-PBE0 than in r²SCAN, so the mean there is probably too high, and its levels unsure."]}, "run_times": ["the guest's starting places, by geometry alone, 3 runs: 10 to 14 s each on 4 vCPUs (AMD EPYC 9755).", "relaxations with a learned potential, and not DFT, 30 runs (129 atoms): 3 to 22 s each on one shared H100.", "relaxations at each charge, in r²SCAN at the searches' cutoff, in our DFT code, 3 runs (129 atoms): 103 to 157 s each on one H100.", "single points in r²SCAN, then r²SCAN+rVV10, then PBEsol, with the search for lower states, in our DFT code, 18 runs (128 to 129 atoms): 62 to 306 s each on 8 vCPUs (AMD EPYC, AMD EPYC 9755).", "single points in HSE06, then DD-PBE0, with the search for lower states, in our DFT code, 3 runs (128 atoms): 14 to 16 s each on one H200.", "single points in HSE06, then DD-PBE0, with the search for lower states, in our DFT code, 15 runs (129 atoms): 15 to 47 s each on one H100.", "relaxations of the film with the guest taken out, in r²SCAN at the searches' cutoff, in our DFT code, 3 runs (128 atoms): 438 to 489 s each on 4 vCPUs (AMD EPYC 9755).", "single points in r²SCAN, with the search for lower states, in our DFT code, 3 runs (128 atoms): 47 to 65 s each on 8 vCPUs (AMD EPYC 9755).", "the free atom in r²SCAN, in our DFT code (1 atoms): 26 s on 8 vCPUs (AMD EPYC).", "the free atom in r²SCAN+rVV10, in our DFT code (1 atoms): 33 s on 8 vCPUs (AMD EPYC).", "the free atom in PBEsol, in our DFT code (1 atoms): 16 s on 8 vCPUs (AMD EPYC).", "the free atom in HSE06, in our DFT code (1 atoms): 22 s on 8 vCPUs (AMD EPYC).", "the free atom in DD-PBE0, in our DFT code (1 atoms): 38 s on 8 vCPUs (AMD EPYC 9755).", "the guest's own crystal, relaxed in r²SCAN, in our DFT code (1 atoms): 10 s on 8 vCPUs (AMD EPYC).", "the guest's own crystal, relaxed in r²SCAN+rVV10, in our DFT code (1 atoms): 11 s on 8 vCPUs (AMD EPYC).", "the guest's own crystal, relaxed in PBEsol, in our DFT code (1 atoms): 8 s on 8 vCPUs (AMD EPYC)."]}